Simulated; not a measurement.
{"material": "amorphous Al₀.₅Hf₀.₅O₁.₀₇N₀.₄₆ on GaN", "family": "amorphous insulators on GaN and silicon carbide", "design": {"channel": "GaN", "host": "Al", "guest": "Hf", "share": 0.5, "nitrogen": 0.3}, "what": "one periodic stack of amorphous Al₀.₅Hf₀.₅O₁.₀₇N₀.₄₆ and GaN(0001), with two interfaces", "formula": "Al24Ga120Hf24H18N144O57", "method": "Quenched from the melt with the learned potential PET-MAD, and partly relaxed in r²SCAN with the channel's inner planes held. The barriers use this stack's line-up, HSE06 edges for the channel, and dielectric-dependent PBE0 edges for the vibrating glass. The channel is two mirrored halves, whose backs are capped with hydrogen and face each other across a gap.", "check_against_measurements": {"summary": "Barriers for holes were compared with 18 photoemission values from three groups, mostly of simple oxides on GaN. A change of insulator within one group's values was 0.63 eV off, against 1.03 eV for predicting no change, but among the metal oxides alone it was hardly better than predicting no change. Barriers for electrons failed the same check (1.6 eV off, no better than no change), and oxynitrides, the interface's own dipole and the other properties are unchecked.", "properties": {"barrier for holes": {"bar": "missed, with an error in a change of 0.63 eV, where 0.5 was allowed and predicting no change gives 1.03", "least_change_taken_as_resolved": "0.65 eV"}}, "failed": {"barrier for electrons": "an error in a change of 1.63 eV, against a bar of 0.50 and 1.60 for predicting no change"}}, "known_limit": "Against 12 measured cases on GaN and SiC, ten of this method's conduction edges were within about 0.8 eV, as often high as low. MgO's was about 3 eV too low, and that of an oxide of Al and Ti 1.5 eV too high. So a change in the barrier for electrons between insulators was no better than predicting none.", "caveats": ["By our own rule, a cell is partly crystallised if its cations' strongest Bragg peak is over half a perfect crystal's. Glassy ones have 0.15 to 0.4 of it, and some lie between.", "The hybrid's gaps of these glasses can miss those of real films by about 2 eV either way. Silica's is 9.9 eV against a measured 8.9 (Afanas'ev and Stesmans, 2000), and MgO's barriers on GaN are 2.3 eV for holes and 0.1 for electrons, against a measured 1.2 and 2.8 (Supardan and colleagues, 2019)."], "against_photoemission": "This very pair wasn't compared. In the check's Al₂O₃ on GaN, the insulator's conduction edge over the channel's valence edge is 0.13 eV above the median of 3 series of measurements (whose values span 0.8 eV), and the barrier for holes is within 0.1 eV of the median of 2 series of measurements (whose values span 0.8 eV). In the check's Al₀.₆₄Ti₀.₃₆O₁.₆₈ on GaN, the insulator's conduction edge over the channel's valence edge is 1.55 eV above one group's measured value, and the barrier for holes is 0.66 eV above one group's measured value. In the check's HfO₂ on GaN, the barrier for holes is 0.31 eV above the median of 2 series of measurements (whose values span 1.3 eV). Nitrogen moves the valence edge, and this design may miss by another amount.", "quench_ps": 13.8, "partly_crystallised": false, "strongest_bragg_peak_of_the_cations": 0.355, "barriers_ev": {"electrons": 1.23, "holes": 0.387}, "r2scan_gap_at_one_k_point_ev": 2.203, "largest_force_left_ev_angstrom": 0.346, "structure_from_learned_potential": {"lattice_angstrom": [[9.567, 5.524, 0.0], [-9.567, 5.524, 0.0], [0.0, 0.0, 45.058]], "sites_fractional": [["Ga", 0.004, 0.5062, 0.624], ["Ga", 0.1687, 0.8376, 0.6248], ["Ga", 0.9999, 0.0001, 0.6211], ["Ga", 0.1633, 0.3334, 0.62], ["Ga", 0.3289, 0.6678, 0.6226], ["Ga", 0.3396, 0.1692, 0.6259], ["Ga", 0.4963, 0.4979, 0.6195], ["Ga", 0.6666, 0.8348, 0.6201], ["Ga", 0.5028, 0.0026, 0.6216], ["Ga", 0.6703, 0.3346, 0.6239], ["Ga", 0.8365, 0.6662, 0.6226], ["Ga", 0.8341, 0.172, 0.6244], ["N", 0.1663, 0.6709, 0.6082], ["N", 0.3352, 0.0034, 0.6093], ["N", 0.1703, 0.1675, 0.6093], ["N", 0.3302, 0.5022, 0.6077], ["N", 0.4981, 0.8322, 0.6082], ["N", 0.5024, 0.3331, 0.6084], ["N", 0.6673, 0.6667, 0.6085], ["N", 0.8333, 0.0042, 0.6085], ["N", 0.6693, 0.1688, 0.6081], ["N", 0.8357, 0.5003, 0.6083], ["N", 0.001, 0.8339, 0.6079], ["N", 0.9986, 0.3364, 0.6084], ["Ga", 0.166, 0.6672, 0.5652], ["Ga", 0.3329, 0.0005, 0.5657], ["Ga", 0.1681, 0.1665, 0.5653], ["Ga", 0.3327, 0.5009, 0.5644], ["Ga", 0.4991, 0.833, 0.5647], ["Ga", 0.5004, 0.332, 0.5652], ["Ga", 0.6677, 0.6667, 0.5647], ["Ga", 0.8337, 0.0016, 0.5649], ["Ga", 0.6675, 0.1674, 0.5651], ["Ga", 0.8336, 0.4996, 0.5653], ["Ga", 0.0005, 0.8329, 0.565], ["Ga", 0.9989, 0.3339, 0.5651], ["N", 0.0, 0.5, 0.5509], ["N", 0.1667, 0.8333, 0.5509], ["N", 0.0, 0.0, 0.5509], ["N", 0.1667, 0.3333, 0.5509], ["N", 0.3333, 0.6667, 0.5509], ["N", 0.3333, 0.1667, 0.5509], ["N", 0.5, 0.5, 0.5509], ["N", 0.6667, 0.8333, 0.5509], ["N", 0.5, 0.0, 0.5509], ["N", 0.6667, 0.3333, 0.5509], ["N", 0.8333, 0.6667, 0.5509], ["N", 0.8333, 0.1667, 0.5509], ["Ga", 0.0, 0.5, 0.5074], ["Ga", 0.1667, 0.8333, 0.5074], ["Ga", 0.0, 0.0, 0.5074], ["Ga", 0.1667, 0.3333, 0.5074], ["Ga", 0.3333, 0.6667, 0.5074], ["Ga", 0.3333, 0.1667, 0.5074], ["Ga", 0.5, 0.5, 0.5074], ["Ga", 0.6667, 0.8333, 0.5074], ["Ga", 0.5, 0.0, 0.5074], ["Ga", 0.6667, 0.3333, 0.5074], ["Ga", 0.8333, 0.6667, 0.5074], ["Ga", 0.8333, 0.1667, 0.5074], ["N", 0.1667, 0.6667, 0.4932], ["N", 0.3333, 1.0, 0.4932], ["N", 0.1667, 0.1667, 0.4932], ["N", 0.3333, 0.5, 0.4932], ["N", 0.5, 0.8333, 0.4932], ["N", 0.5, 0.3333, 0.4932], ["N", 0.6667, 0.6667, 0.4932], ["N", 0.8333, 1.0, 0.4932], ["N", 0.6667, 0.1667, 0.4932], ["N", 0.8333, 0.5, 0.4932], ["N", 0.0, 0.8333, 0.4932], ["N", 1.0, 0.3333, 0.4932], ["Ga", 0.1667, 0.6667, 0.4498], ["Ga", 0.3333, 1.0, 0.4498], ["Ga", 0.1667, 0.1667, 0.4498], ["Ga", 0.3333, 0.5, 0.4498], ["Ga", 0.5, 0.8333, 0.4498], ["Ga", 0.5, 0.3333, 0.4498], ["Ga", 0.6667, 0.6667, 0.4498], ["Ga", 0.8333, 1.0, 0.4498], ["Ga", 0.6667, 0.1667, 0.4498], ["Ga", 0.8333, 0.5, 0.4498], ["Ga", 0.0, 0.8333, 0.4498], ["Ga", 1.0, 0.3333, 0.4498], ["N", 0.0, 0.5, 0.4356], ["N", 0.1667, 0.8333, 0.4356], ["N", 0.0, 0.0, 0.4356], ["N", 0.1667, 0.3333, 0.4356], ["N", 0.3333, 0.6667, 0.4356], ["N", 0.3333, 0.1667, 0.4356], ["N", 0.5, 0.5, 0.4356], ["N", 0.6667, 0.8333, 0.4356], ["N", 0.5, 0.0, 0.4356], ["N", 0.6667, 0.3333, 0.4356], ["N", 0.8333, 0.6667, 0.4356], ["N", 0.8333, 0.1667, 0.4356], ["Ga", 0.0, 0.5, 0.3921], ["Ga", 0.1667, 0.8333, 0.3921], ["Ga", 0.0, 0.0, 0.3921], ["Ga", 0.1667, 0.3333, 0.3921], ["Ga", 0.3333, 0.6667, 0.3921], ["Ga", 0.3333, 0.1667, 0.3921], ["Ga", 0.5, 0.5, 0.3921], ["Ga", 0.6667, 0.8333, 0.3921], ["Ga", 0.5, 0.0, 0.3921], ["Ga", 0.6667, 0.3333, 0.3921], ["Ga", 0.8333, 0.6667, 0.3921], ["Ga", 0.8333, 0.1667, 0.3921], ["N", 0.1667, 0.6667, 0.3779], ["N", 0.3333, 1.0, 0.3779], ["N", 0.1667, 0.1667, 0.3779], ["N", 0.3333, 0.5, 0.3779], ["N", 0.5, 0.8333, 0.3779], ["N", 0.5, 0.3333, 0.3779], ["N", 0.6667, 0.6667, 0.3779], ["N", 0.8333, 1.0, 0.3779], ["N", 0.6667, 0.1667, 0.3779], ["N", 0.8333, 0.5, 0.3779], ["N", 0.0, 0.8333, 0.3779], ["N", 1.0, 0.3333, 0.3779], ["H", 0.3333, 1.0, 0.3553], ["H", 0.1667, 0.1667, 0.3553], ["H", 0.3333, 0.5, 0.3553], ["H", 0.5, 0.8333, 0.3553], ["H", 0.6667, 0.6667, 0.3553], ["H", 0.6667, 0.1667, 0.3553], ["H", 0.8333, 0.5, 0.3553], ["H", 0.0, 0.8333, 0.3553], ["H", 1.0, 0.3333, 0.3553], ["Ga", 0.0073, 0.4988, 0.9997], ["Ga", 0.1671, 0.8244, 0.0027], ["Ga", 0.9979, 0.9976, 0.9984], ["Ga", 0.1661, 0.3265, 0.0019], ["Ga", 0.341, 0.6653, 0.9999], ["Ga", 0.3314, 0.1666, 0.9977], ["Ga", 0.5001, 0.4948, 0.9973], ["Ga", 0.6675, 0.8387, 0.0012], ["Ga", 0.494, 0.9977, 0.0014], ["Ga", 0.67, 0.3349, 0.998], ["Ga", 0.8333, 0.6642, 0.0079], ["Ga", 0.8344, 0.1663, 0.9986], ["N", 0.1727, 0.6624, 0.0156], ["N", 0.3292, 0.9992, 0.0144], ["N", 0.1645, 0.1595, 0.0144], ["N", 0.3363, 0.4932, 0.0144], ["N", 0.5004, 0.8353, 0.0154], ["N", 0.502, 0.3312, 0.0128], ["N", 0.6649, 0.6658, 0.013], ["N", 0.8355, 0.0008, 0.0146], ["N", 0.6657, 0.1663, 0.0129], ["N", 0.8379, 0.4994, 0.0147], ["N", 0.0003, 0.8325, 0.014], ["N", 0.9996, 0.3297, 0.0149], ["Ga", 0.1677, 0.6654, 0.0581], ["Ga", 0.3336, 0.0012, 0.0577], ["Ga", 0.1669, 0.1657, 0.0574], ["Ga", 0.3337, 0.4989, 0.0575], ["Ga", 0.4992, 0.8335, 0.0581], ["Ga", 0.5001, 0.333, 0.0565], ["Ga", 0.6638, 0.6661, 0.058], ["Ga", 0.8343, 0.0011, 0.0575], ["Ga", 0.6672, 0.1669, 0.0569], ["Ga", 0.834, 0.4976, 0.0584], ["Ga", 0.0017, 0.8357, 0.0585], ["Ga", 0.9999, 0.3325, 0.0577], ["N", 0.0, 0.5, 0.0718], ["N", 0.1667, 0.8333, 0.0718], ["N", 0.0, 0.0, 0.0718], ["N", 0.1667, 0.3333, 0.0718], ["N", 0.3333, 0.6667, 0.0718], ["N", 0.3333, 0.1667, 0.0718], ["N", 0.5, 0.5, 0.0718], ["N", 0.6667, 0.8333, 0.0718], ["N", 0.5, 0.0, 0.0718], ["N", 0.6667, 0.3333, 0.0718], ["N", 0.8333, 0.6667, 0.0718], ["N", 0.8333, 0.1667, 0.0718], ["Ga", 0.0, 0.5, 0.1153], ["Ga", 0.1667, 0.8333, 0.1153], ["Ga", 0.0, 0.0, 0.1153], ["Ga", 0.1667, 0.3333, 0.1153], ["Ga", 0.3333, 0.6667, 0.1153], ["Ga", 0.3333, 0.1667, 0.1153], ["Ga", 0.5, 0.5, 0.1153], ["Ga", 0.6667, 0.8333, 0.1153], ["Ga", 0.5, 0.0, 0.1153], ["Ga", 0.6667, 0.3333, 0.1153], ["Ga", 0.8333, 0.6667, 0.1153], ["Ga", 0.8333, 0.1667, 0.1153], ["N", 0.1667, 0.6667, 0.1295], ["N", 0.3333, 1.0, 0.1295], ["N", 0.1667, 0.1667, 0.1295], ["N", 0.3333, 0.5, 0.1295], ["N", 0.5, 0.8333, 0.1295], ["N", 0.5, 0.3333, 0.1295], ["N", 0.6667, 0.6667, 0.1295], ["N", 0.8333, 1.0, 0.1295], ["N", 0.6667, 0.1667, 0.1295], ["N", 0.8333, 0.5, 0.1295], ["N", 0.0, 0.8333, 0.1295], ["N", 1.0, 0.3333, 0.1295], ["Ga", 0.1667, 0.6667, 0.1729], ["Ga", 0.3333, 1.0, 0.1729], ["Ga", 0.1667, 0.1667, 0.1729], ["Ga", 0.3333, 0.5, 0.1729], ["Ga", 0.5, 0.8333, 0.1729], ["Ga", 0.5, 0.3333, 0.1729], ["Ga", 0.6667, 0.6667, 0.1729], ["Ga", 0.8333, 1.0, 0.1729], ["Ga", 0.6667, 0.1667, 0.1729], ["Ga", 0.8333, 0.5, 0.1729], ["Ga", 0.0, 0.8333, 0.1729], ["Ga", 1.0, 0.3333, 0.1729], ["N", 0.0, 0.5, 0.1871], ["N", 0.1667, 0.8333, 0.1871], ["N", 0.0, 0.0, 0.1871], ["N", 0.1667, 0.3333, 0.1871], ["N", 0.3333, 0.6667, 0.1871], ["N", 0.3333, 0.1667, 0.1871], ["N", 0.5, 0.5, 0.1871], ["N", 0.6667, 0.8333, 0.1871], ["N", 0.5, 0.0, 0.1871], ["N", 0.6667, 0.3333, 0.1871], ["N", 0.8333, 0.6667, 0.1871], ["N", 0.8333, 0.1667, 0.1871], ["Ga", 0.0, 0.5, 0.2306], ["Ga", 0.1667, 0.8333, 0.2306], ["Ga", 0.0, 0.0, 0.2306], ["Ga", 0.1667, 0.3333, 0.2306], ["Ga", 0.3333, 0.6667, 0.2306], ["Ga", 0.3333, 0.1667, 0.2306], ["Ga", 0.5, 0.5, 0.2306], ["Ga", 0.6667, 0.8333, 0.2306], ["Ga", 0.5, 0.0, 0.2306], ["Ga", 0.6667, 0.3333, 0.2306], ["Ga", 0.8333, 0.6667, 0.2306], ["Ga", 0.8333, 0.1667, 0.2306], ["N", 0.1667, 0.6667, 0.2448], ["N", 0.3333, 1.0, 0.2448], ["N", 0.1667, 0.1667, 0.2448], ["N", 0.3333, 0.5, 0.2448], ["N", 0.5, 0.8333, 0.2448], ["N", 0.5, 0.3333, 0.2448], ["N", 0.6667, 0.6667, 0.2448], ["N", 0.8333, 1.0, 0.2448], ["N", 0.6667, 0.1667, 0.2448], ["N", 0.8333, 0.5, 0.2448], ["N", 0.0, 0.8333, 0.2448], ["N", 1.0, 0.3333, 0.2448], ["H", 0.3333, 1.0, 0.2674], ["H", 0.1667, 0.1667, 0.2674], ["H", 0.3333, 0.5, 0.2674], ["H", 0.5, 0.8333, 0.2674], ["H", 0.6667, 0.6667, 0.2674], ["H", 0.6667, 0.1667, 0.2674], ["H", 0.8333, 0.5, 0.2674], ["H", 0.0, 0.8333, 0.2674], ["H", 1.0, 0.3333, 0.2674], ["Al", 0.7009, 0.5155, 0.9339], ["Al", 0.9592, 0.6076, 0.7451], ["N", 0.5464, 0.5596, 0.7714], ["O", 0.0885, 0.9186, 0.7134], ["O", 0.3416, 0.6499, 0.865], ["N", 0.5326, 0.1737, 0.7127], ["O", 0.4262, 0.9317, 0.8508], ["O", 0.5202, 0.4671, 0.833], ["O", 0.5326, 0.492, 0.9556], ["O", 0.1399, 0.4125, 0.865], ["Al", 0.6366, 0.2843, 0.8881], ["Hf", 0.2929, 0.9869, 0.9377], ["O", 0.0111, 0.4246, 0.8172], ["Hf", 0.8642, 0.3569, 0.9312], ["O", 0.452, 0.76, 0.8175], ["O", 0.3267, 0.0202, 0.7462], ["Hf", 0.3701, 0.4722, 0.8623], ["N", 0.374, 0.644, 0.9603], ["N", 0.686, 0.3341, 0.6661], ["O", 0.0253, 0.3164, 0.9144], ["O", 0.2287, 0.6475, 0.7854], ["Al", 0.7231, 0.7151, 0.7811], ["O", 0.6684, 0.181, 0.9135], ["O", 0.7213, 0.7581, 0.819], ["N", 0.5758, 0.4742, 0.7123], ["O", 0.4711, 0.4899, 0.6608], ["N", 0.2685, 0.4736, 0.7534], ["Hf", 0.4924, 0.8256, 0.6891], ["O", 0.2818, 0.437, 0.8186], ["O", 0.3762, 0.1023, 0.9012], ["N", 0.032, 0.5027, 0.9588], ["Al", 0.5229, 0.3995, 0.7964], ["N", 0.0142, 0.5127, 0.6676], ["O", 0.7886, 0.5598, 0.834], ["Hf", 0.2141, 0.0391, 0.7962], ["O", 0.7682, 0.8849, 0.7663], ["N", 0.8362, 0.6582, 0.6653], ["Al", 0.0711, 0.8237, 0.8682], ["O", 0.9538, 0.0841, 0.7243], ["N", 0.1321, 0.665, 0.727], ["O", 0.3699, 0.5007, 0.9117], ["O", 0.4675, 0.9891, 0.9587], ["Hf", 0.3869, 0.5992, 0.7881], ["O", 0.707, 0.9923, 0.841], ["O", 0.547, 0.1927, 0.8554], ["N", 0.6617, 0.9944, 0.7104], ["O", 0.6567, 0.8274, 0.6626], ["Hf", 0.294, 0.819, 0.7536], ["N", 0.8353, 0.1682, 0.9562], ["O", 0.2099, 0.9738, 0.8472], ["Al", 0.1672, 0.6894, 0.6835], ["O", 0.9859, 0.0814, 0.9057], ["O", 0.6492, 0.388, 0.7704], ["O", 0.5257, 0.0196, 0.7858], ["Al", 0.3741, 0.0543, 0.8646], ["O", 0.7433, 0.7022, 0.9291], ["Hf", 0.9549, 0.9115, 0.7453], ["Hf", 0.1256, 0.2572, 0.7445], ["N", 0.2119, 0.8614, 0.7916], ["Hf", 0.8877, 0.9539, 0.8358], ["Al", 0.06, 0.6735, 0.9339], ["Al", 0.9904, 0.835, 0.6791], ["O", 0.9996, 0.9508, 0.8036], ["O", 0.4935, 0.6601, 0.7087], ["Al", 0.1685, 0.5827, 0.875], ["O", 0.5754, 0.6529, 0.8706], ["O", 0.297, 0.3272, 0.7147], ["O", 0.4665, 0.7972, 0.7558], ["Al", 0.4311, 0.4997, 0.7315], ["Hf", 0.3054, 0.0196, 0.6992], ["N", 0.4108, 0.2099, 0.7945], ["Hf", 0.8946, 0.4725, 0.8429], ["Hf", 0.5307, 0.1792, 0.7595], ["N", 0.8467, 0.1853, 0.6678], ["N", 0.3225, 0.162, 0.9558], ["O", 0.7137, 0.3795, 0.9583], ["Hf", 0.6379, 0.0139, 0.9372], ["O", 0.1661, 0.6242, 0.9115], ["N", 0.158, 0.8416, 0.6668], ["Al", 0.6577, 0.1535, 0.6846], ["Al", 0.3104, 0.3368, 0.6759], ["O", 0.0465, 0.3603, 0.718], ["O", 0.0195, 0.2538, 0.7839], ["Hf", 0.392, 0.3164, 0.922], ["Al", 0.0142, 0.3496, 0.6793], ["Al", 0.0945, 0.3281, 0.822], ["O", 0.1553, 0.3057, 0.9599], ["N", 0.0892, 0.6675, 0.8532], ["Al", 0.1238, 0.5082, 0.7442], ["O", 0.1594, 0.3364, 0.6624], ["N", 0.5684, 0.8594, 0.906], ["Al", 0.9941, 0.1636, 0.942], ["O", 0.3161, 0.6896, 0.664], ["O", 0.1368, 0.091, 0.7599], ["Hf", 0.2621, 0.7686, 0.8223], ["N", 0.8542, 0.6894, 0.7591], ["O", 0.9819, 0.9999, 0.9572], ["N", 0.5807, 0.3979, 0.9041], ["N", 0.9079, 0.8405, 0.8683], ["Hf", 0.2015, 0.4956, 0.94], ["O", 0.8262, 0.3765, 0.8814], ["O", 0.8309, 0.5066, 0.7182], ["O", 0.2628, 0.2782, 0.8837], ["Hf", 0.6518, 0.6458, 0.6846], ["Al", 0.0771, 0.2392, 0.8828], ["Hf", 0.5409, 0.6883, 0.9327], ["Al", 0.8888, 0.3153, 0.7849], ["Hf", 0.9285, 0.8747, 0.9148], ["O", 0.7632, 0.2826, 0.8161], ["Al", 0.5378, 0.3127, 0.6894], ["O", 0.353, 0.8669, 0.7074], ["O", 0.9656, 0.4708, 0.764], ["Hf", 0.5395, 0.8157, 0.8623], ["Hf", 0.6107, 0.095, 0.8255], ["Hf", 0.8341, 0.0074, 0.6882], ["O", 0.8809, 0.5649, 0.924], ["Al", 0.8432, 0.4993, 0.6789], ["O", 0.0195, 0.1689, 0.8449], ["O", 0.656, 0.8586, 0.961], ["N", 0.3548, 0.1976, 0.6689], ["O", 0.5264, 0.0078, 0.6624], ["Al", 0.6817, 0.6222, 0.8453], ["O", 0.1594, 0.8068, 0.962], ["O", 0.8172, 0.8183, 0.7074], ["N", 0.0989, 0.8481, 0.9104], ["Al", 0.7012, 0.5165, 0.7424], ["O", 0.7479, 0.1843, 0.762], ["O", 0.9735, 0.974, 0.662], ["Hf", 0.6581, 0.9749, 0.7547]]}, "structure_after_r2scan": {"lattice_angstrom": [[9.567, 5.524, 0.0], [-9.567, 5.524, 0.0], [0.0, 0.0, 45.058]], "sites_fractional": [["Ga", 0.0076, 0.5086, 0.624], ["Ga", 0.1698, 0.8399, 0.6251], ["Ga", 0.0027, 0.0015, 0.621], ["Ga", 0.1665, 0.336, 0.6202], ["Ga", 0.3328, 0.6715, 0.6238], ["Ga", 0.3428, 0.1714, 0.6255], ["Ga", 0.4991, 0.5002, 0.6192], ["Ga", 0.6676, 0.8365, 0.6213], ["Ga", 0.5057, 0.0034, 0.6223], ["Ga", 0.6735, 0.3359, 0.6237], ["Ga", 0.839, 0.6678, 0.6224], ["Ga", 0.8386, 0.1752, 0.6246], ["N", 0.1703, 0.6738, 0.6086], ["N", 0.3379, 0.0046, 0.6096], ["N", 0.1727, 0.1698, 0.6092], ["N", 0.3329, 0.5052, 0.608], ["N", 0.5005, 0.8335, 0.6084], ["N", 0.5055, 0.3354, 0.6082], ["N", 0.6696, 0.6695, 0.6086], ["N", 0.8351, 0.0051, 0.609], ["N", 0.672, 0.1698, 0.6082], ["N", 0.8387, 0.502, 0.6081], ["N", 0.003, 0.8358, 0.6077], ["N", 0.0024, 0.339, 0.6083], ["Ga", 0.1667, 0.6677, 0.5656], ["Ga", 0.3334, 0.0005, 0.566], ["Ga", 0.1684, 0.1669, 0.5654], ["Ga", 0.3329, 0.5015, 0.5647], ["Ga", 0.4993, 0.8331, 0.5651], ["Ga", 0.5008, 0.3322, 0.5652], ["Ga", 0.668, 0.6674, 0.5649], ["Ga", 0.8335, 0.0015, 0.5653], ["Ga", 0.6677, 0.1674, 0.5654], ["Ga", 0.834, 0.4998, 0.5653], ["Ga", 0.0008, 0.8331, 0.565], ["Ga", 0.9993, 0.3342, 0.5651], ["N", 0.0, 0.5, 0.5509], ["N", 0.1667, 0.8333, 0.5509], ["N", 0.0, 0.0, 0.5509], ["N", 0.1667, 0.3333, 0.5509], ["N", 0.3333, 0.6667, 0.5509], ["N", 0.3333, 0.1667, 0.5509], ["N", 0.5, 0.5, 0.5509], ["N", 0.6667, 0.8333, 0.5509], ["N", 0.5, 0.0, 0.5509], ["N", 0.6667, 0.3333, 0.5509], ["N", 0.8333, 0.6667, 0.5509], ["N", 0.8333, 0.1667, 0.5509], ["Ga", 0.0, 0.5, 0.5074], ["Ga", 0.1667, 0.8333, 0.5074], ["Ga", 0.0, 0.0, 0.5074], ["Ga", 0.1667, 0.3333, 0.5074], ["Ga", 0.3333, 0.6667, 0.5074], ["Ga", 0.3333, 0.1667, 0.5074], ["Ga", 0.5, 0.5, 0.5074], ["Ga", 0.6667, 0.8333, 0.5074], ["Ga", 0.5, 0.0, 0.5074], ["Ga", 0.6667, 0.3333, 0.5074], ["Ga", 0.8333, 0.6667, 0.5074], ["Ga", 0.8333, 0.1667, 0.5074], ["N", 0.1667, 0.6667, 0.4932], ["N", 0.3333, 1.0, 0.4932], ["N", 0.1667, 0.1667, 0.4932], ["N", 0.3333, 0.5, 0.4932], ["N", 0.5, 0.8333, 0.4932], ["N", 0.5, 0.3333, 0.4932], ["N", 0.6667, 0.6667, 0.4932], ["N", 0.8333, 1.0, 0.4932], ["N", 0.6667, 0.1667, 0.4932], ["N", 0.8333, 0.5, 0.4932], ["N", 0.0, 0.8333, 0.4932], ["N", 1.0, 0.3333, 0.4932], ["Ga", 0.1667, 0.6667, 0.4498], ["Ga", 0.3333, 1.0, 0.4498], ["Ga", 0.1667, 0.1667, 0.4498], ["Ga", 0.3333, 0.5, 0.4498], ["Ga", 0.5, 0.8333, 0.4498], ["Ga", 0.5, 0.3333, 0.4498], ["Ga", 0.6667, 0.6667, 0.4498], ["Ga", 0.8333, 1.0, 0.4498], ["Ga", 0.6667, 0.1667, 0.4498], ["Ga", 0.8333, 0.5, 0.4498], ["Ga", 0.0, 0.8333, 0.4498], ["Ga", 1.0, 0.3333, 0.4498], ["N", 0.0, 0.5, 0.4356], ["N", 0.1667, 0.8333, 0.4356], ["N", 0.0, 0.0, 0.4356], ["N", 0.1667, 0.3333, 0.4356], ["N", 0.3333, 0.6667, 0.4356], ["N", 0.3333, 0.1667, 0.4356], ["N", 0.5, 0.5, 0.4356], ["N", 0.6667, 0.8333, 0.4356], ["N", 0.5, 0.0, 0.4356], ["N", 0.6667, 0.3333, 0.4356], ["N", 0.8333, 0.6667, 0.4356], ["N", 0.8333, 0.1667, 0.4356], ["Ga", 0.0, 0.5, 0.3921], ["Ga", 0.1667, 0.8333, 0.3921], ["Ga", 0.0, 0.0, 0.3921], ["Ga", 0.1667, 0.3333, 0.3921], ["Ga", 0.3333, 0.6667, 0.3921], ["Ga", 0.3333, 0.1667, 0.3921], ["Ga", 0.5, 0.5, 0.3921], ["Ga", 0.6667, 0.8333, 0.3921], ["Ga", 0.5, 0.0, 0.3921], ["Ga", 0.6667, 0.3333, 0.3921], ["Ga", 0.8333, 0.6667, 0.3921], ["Ga", 0.8333, 0.1667, 0.3921], ["N", 0.1667, 0.6667, 0.3779], ["N", 0.3333, 1.0, 0.3779], ["N", 0.1667, 0.1667, 0.3779], ["N", 0.3333, 0.5, 0.3779], ["N", 0.5, 0.8333, 0.3779], ["N", 0.5, 0.3333, 0.3779], ["N", 0.6667, 0.6667, 0.3779], ["N", 0.8333, 1.0, 0.3779], ["N", 0.6667, 0.1667, 0.3779], ["N", 0.8333, 0.5, 0.3779], ["N", 0.0, 0.8333, 0.3779], ["N", 1.0, 0.3333, 0.3779], ["H", 0.3333, 1.0, 0.3553], ["H", 0.1667, 0.1667, 0.3553], ["H", 0.3333, 0.5, 0.3553], ["H", 0.5, 0.8333, 0.3553], ["H", 0.6667, 0.6667, 0.3553], ["H", 0.6667, 0.1667, 0.3553], ["H", 0.8333, 0.5, 0.3553], ["H", 0.0, 0.8333, 0.3553], ["H", 1.0, 0.3333, 0.3553], ["Ga", 0.0055, 0.4991, 0.9996], ["Ga", 0.1644, 0.8242, 0.0024], ["Ga", 0.9956, 0.9978, 0.9981], ["Ga", 0.164, 0.327, 0.0012], ["Ga", 0.3388, 0.6663, 0.9995], ["Ga", 0.3289, 0.1661, 0.997], ["Ga", 0.4974, 0.4953, 0.9977], ["Ga", 0.6656, 0.8396, 0.0008], ["Ga", 0.4924, 0.9976, 0.0012], ["Ga", 0.6676, 0.3353, 0.9982], ["Ga", 0.8315, 0.6644, 0.0076], ["Ga", 0.8316, 0.1663, 0.9986], ["N", 0.1709, 0.6632, 0.0156], ["N", 0.3274, 0.9991, 0.0141], ["N", 0.163, 0.1603, 0.014], ["N", 0.3336, 0.4935, 0.0143], ["N", 0.4989, 0.8356, 0.0154], ["N", 0.4994, 0.3313, 0.0128], ["N", 0.6631, 0.6664, 0.0129], ["N", 0.8335, 0.0008, 0.0146], ["N", 0.6633, 0.1666, 0.0131], ["N", 0.8359, 0.4994, 0.0148], ["N", 0.9985, 0.8331, 0.014], ["N", 0.9983, 0.3296, 0.0148], ["Ga", 0.1676, 0.6655, 0.058], ["Ga", 0.3332, 0.0011, 0.0574], ["Ga", 0.1666, 0.1659, 0.0571], ["Ga", 0.3332, 0.4989, 0.0573], ["Ga", 0.4991, 0.8335, 0.058], ["Ga", 0.4995, 0.3327, 0.0565], ["Ga", 0.6636, 0.6663, 0.0579], ["Ga", 0.834, 0.0011, 0.0573], ["Ga", 0.6667, 0.1668, 0.0569], ["Ga", 0.8339, 0.4978, 0.0583], ["Ga", 0.0015, 0.8358, 0.0583], ["Ga", 0.9998, 0.3325, 0.0575], ["N", 0.0, 0.5, 0.0718], ["N", 0.1667, 0.8333, 0.0718], ["N", 0.0, 0.0, 0.0718], ["N", 0.1667, 0.3333, 0.0718], ["N", 0.3333, 0.6667, 0.0718], ["N", 0.3333, 0.1667, 0.0718], ["N", 0.5, 0.5, 0.0718], ["N", 0.6667, 0.8333, 0.0718], ["N", 0.5, 0.0, 0.0718], ["N", 0.6667, 0.3333, 0.0718], ["N", 0.8333, 0.6667, 0.0718], ["N", 0.8333, 0.1667, 0.0718], ["Ga", 0.0, 0.5, 0.1153], ["Ga", 0.1667, 0.8333, 0.1153], ["Ga", 0.0, 0.0, 0.1153], ["Ga", 0.1667, 0.3333, 0.1153], ["Ga", 0.3333, 0.6667, 0.1153], ["Ga", 0.3333, 0.1667, 0.1153], ["Ga", 0.5, 0.5, 0.1153], ["Ga", 0.6667, 0.8333, 0.1153], ["Ga", 0.5, 0.0, 0.1153], ["Ga", 0.6667, 0.3333, 0.1153], ["Ga", 0.8333, 0.6667, 0.1153], ["Ga", 0.8333, 0.1667, 0.1153], ["N", 0.1667, 0.6667, 0.1295], ["N", 0.3333, 1.0, 0.1295], ["N", 0.1667, 0.1667, 0.1295], ["N", 0.3333, 0.5, 0.1295], ["N", 0.5, 0.8333, 0.1295], ["N", 0.5, 0.3333, 0.1295], ["N", 0.6667, 0.6667, 0.1295], ["N", 0.8333, 1.0, 0.1295], ["N", 0.6667, 0.1667, 0.1295], ["N", 0.8333, 0.5, 0.1295], ["N", 0.0, 0.8333, 0.1295], ["N", 1.0, 0.3333, 0.1295], ["Ga", 0.1667, 0.6667, 0.1729], ["Ga", 0.3333, 1.0, 0.1729], ["Ga", 0.1667, 0.1667, 0.1729], ["Ga", 0.3333, 0.5, 0.1729], ["Ga", 0.5, 0.8333, 0.1729], ["Ga", 0.5, 0.3333, 0.1729], ["Ga", 0.6667, 0.6667, 0.1729], ["Ga", 0.8333, 1.0, 0.1729], ["Ga", 0.6667, 0.1667, 0.1729], ["Ga", 0.8333, 0.5, 0.1729], ["Ga", 0.0, 0.8333, 0.1729], ["Ga", 1.0, 0.3333, 0.1729], ["N", 0.0, 0.5, 0.1871], ["N", 0.1667, 0.8333, 0.1871], ["N", 0.0, 0.0, 0.1871], ["N", 0.1667, 0.3333, 0.1871], ["N", 0.3333, 0.6667, 0.1871], ["N", 0.3333, 0.1667, 0.1871], ["N", 0.5, 0.5, 0.1871], ["N", 0.6667, 0.8333, 0.1871], ["N", 0.5, 0.0, 0.1871], ["N", 0.6667, 0.3333, 0.1871], ["N", 0.8333, 0.6667, 0.1871], ["N", 0.8333, 0.1667, 0.1871], ["Ga", 0.0, 0.5, 0.2306], ["Ga", 0.1667, 0.8333, 0.2306], ["Ga", 0.0, 0.0, 0.2306], ["Ga", 0.1667, 0.3333, 0.2306], ["Ga", 0.3333, 0.6667, 0.2306], ["Ga", 0.3333, 0.1667, 0.2306], ["Ga", 0.5, 0.5, 0.2306], ["Ga", 0.6667, 0.8333, 0.2306], ["Ga", 0.5, 0.0, 0.2306], ["Ga", 0.6667, 0.3333, 0.2306], ["Ga", 0.8333, 0.6667, 0.2306], ["Ga", 0.8333, 0.1667, 0.2306], ["N", 0.1667, 0.6667, 0.2448], ["N", 0.3333, 1.0, 0.2448], ["N", 0.1667, 0.1667, 0.2448], ["N", 0.3333, 0.5, 0.2448], ["N", 0.5, 0.8333, 0.2448], ["N", 0.5, 0.3333, 0.2448], ["N", 0.6667, 0.6667, 0.2448], ["N", 0.8333, 1.0, 0.2448], ["N", 0.6667, 0.1667, 0.2448], ["N", 0.8333, 0.5, 0.2448], ["N", 0.0, 0.8333, 0.2448], ["N", 1.0, 0.3333, 0.2448], ["H", 0.3333, 1.0, 0.2674], ["H", 0.1667, 0.1667, 0.2674], ["H", 0.3333, 0.5, 0.2674], ["H", 0.5, 0.8333, 0.2674], ["H", 0.6667, 0.6667, 0.2674], ["H", 0.6667, 0.1667, 0.2674], ["H", 0.8333, 0.5, 0.2674], ["H", 0.0, 0.8333, 0.2674], ["H", 1.0, 0.3333, 0.2674], ["Al", 0.6948, 0.5138, 0.9336], ["Al", 0.9719, 0.6122, 0.7444], ["N", 0.5619, 0.5541, 0.7711], ["O", 0.0943, 0.9228, 0.7144], ["O", 0.3326, 0.6547, 0.8634], ["N", 0.5354, 0.1731, 0.7121], ["O", 0.4225, 0.9242, 0.8465], ["O", 0.5021, 0.4813, 0.8297], ["O", 0.5252, 0.4918, 0.9559], ["O", 0.1375, 0.4145, 0.8673], ["Al", 0.6292, 0.2814, 0.8878], ["Hf", 0.2891, 0.9843, 0.9374], ["O", 0.013, 0.429, 0.8187], ["Hf", 0.8593, 0.3585, 0.9309], ["O", 0.4557, 0.7402, 0.8159], ["O", 0.3332, 0.0293, 0.7489], ["Hf", 0.3585, 0.4716, 0.8635], ["N", 0.3688, 0.6468, 0.9598], ["N", 0.6934, 0.335, 0.6658], ["O", 0.0154, 0.3141, 0.9147], ["O", 0.2537, 0.6461, 0.7813], ["Al", 0.7314, 0.7147, 0.7801], ["O", 0.6726, 0.1862, 0.913], ["O", 0.7292, 0.7589, 0.8178], ["N", 0.5845, 0.4736, 0.712], ["O", 0.4773, 0.4925, 0.6604], ["N", 0.2816, 0.4656, 0.7554], ["Hf", 0.4959, 0.8277, 0.6941], ["O", 0.2611, 0.4105, 0.8207], ["O", 0.3829, 0.0679, 0.9006], ["N", 0.0284, 0.5046, 0.9588], ["Al", 0.5663, 0.4046, 0.7999], ["N", 0.0214, 0.518, 0.6674], ["O", 0.742, 0.5222, 0.8272], ["Hf", 0.24, 0.0456, 0.7938], ["O", 0.7735, 0.8828, 0.7657], ["N", 0.8392, 0.6585, 0.6648], ["Al", 0.0719, 0.8285, 0.867], ["O", 0.9545, 0.0838, 0.7254], ["N", 0.1458, 0.6694, 0.7271], ["O", 0.3674, 0.5106, 0.9114], ["O", 0.4654, 0.9899, 0.959], ["Hf", 0.3947, 0.563, 0.7925], ["O", 0.7019, 0.9891, 0.8384], ["O", 0.5447, 0.1881, 0.8553], ["N", 0.6753, 0.007, 0.7088], ["O", 0.6598, 0.8282, 0.6639], ["Hf", 0.3081, 0.8279, 0.7529], ["N", 0.8302, 0.1686, 0.9565], ["O", 0.2086, 0.9815, 0.8473], ["Al", 0.1744, 0.6962, 0.6836], ["O", 0.9797, 0.0803, 0.9056], ["O", 0.67, 0.3903, 0.7688], ["O", 0.5411, 0.0146, 0.7827], ["Al", 0.3731, 0.0444, 0.8629], ["O", 0.7374, 0.7004, 0.9292], ["Hf", 0.9661, 0.9183, 0.7472], ["Hf", 0.1321, 0.2606, 0.7439], ["N", 0.226, 0.8589, 0.7927], ["Hf", 0.8917, 0.9523, 0.8332], ["Al", 0.0532, 0.6749, 0.9334], ["Al", 0.9885, 0.8357, 0.6805], ["O", 0.0124, 0.9553, 0.8016], ["O", 0.4975, 0.6527, 0.7089], ["Al", 0.1577, 0.583, 0.8744], ["O", 0.5711, 0.654, 0.8702], ["O", 0.3027, 0.3262, 0.7143], ["O", 0.4848, 0.8224, 0.7444], ["Al", 0.4414, 0.4963, 0.7321], ["Hf", 0.3048, 0.0267, 0.6995], ["N", 0.4459, 0.2086, 0.7979], ["Hf", 0.885, 0.4742, 0.8405], ["Hf", 0.5505, 0.1851, 0.7579], ["N", 0.859, 0.1922, 0.6677], ["N", 0.3207, 0.163, 0.9549], ["O", 0.708, 0.3807, 0.9587], ["Hf", 0.6338, 0.0162, 0.9365], ["O", 0.1573, 0.6244, 0.911], ["N", 0.1573, 0.8453, 0.6671], ["Al", 0.6654, 0.1542, 0.684], ["Al", 0.3181, 0.3415, 0.6758], ["O", 0.063, 0.3727, 0.7187], ["O", 0.0134, 0.2518, 0.7836], ["Hf", 0.3871, 0.3276, 0.9244], ["Al", 0.0244, 0.3576, 0.6801], ["Al", 0.0783, 0.3153, 0.8216], ["O", 0.1543, 0.3078, 0.9591], ["N", 0.0782, 0.6664, 0.8516], ["Al", 0.1467, 0.5211, 0.7477], ["O", 0.1677, 0.343, 0.6625], ["N", 0.5693, 0.8628, 0.905], ["Al", 0.9882, 0.163, 0.9419], ["O", 0.3253, 0.6976, 0.6652], ["O", 0.1518, 0.1024, 0.76], ["Hf", 0.2611, 0.7445, 0.8203], ["N", 0.8666, 0.6938, 0.7589], ["O", 0.9766, 0.0002, 0.9572], ["N", 0.57, 0.3929, 0.9043], ["N", 0.903, 0.8362, 0.8668], ["Hf", 0.1971, 0.4997, 0.9394], ["O", 0.8182, 0.3846, 0.8791], ["O", 0.8437, 0.5134, 0.7177], ["O", 0.2567, 0.2788, 0.8859], ["Hf", 0.6563, 0.6471, 0.6843], ["Al", 0.0702, 0.2385, 0.8832], ["Hf", 0.5392, 0.6947, 0.9319], ["Al", 0.8898, 0.3185, 0.783], ["Hf", 0.9222, 0.8739, 0.9136], ["O", 0.7644, 0.2794, 0.814], ["Al", 0.5452, 0.3137, 0.6889], ["O", 0.3518, 0.8781, 0.7062], ["O", 0.9799, 0.4802, 0.765], ["Hf", 0.5388, 0.818, 0.8608], ["Hf", 0.6043, 0.0947, 0.8232], ["Hf", 0.8427, 0.0116, 0.6876], ["O", 0.8739, 0.5626, 0.924], ["Al", 0.8495, 0.502, 0.6785], ["O", 0.0085, 0.1656, 0.8458], ["O", 0.6509, 0.861, 0.9607], ["N", 0.3612, 0.2011, 0.6683], ["O", 0.5348, 0.0082, 0.6624], ["Al", 0.6722, 0.622, 0.8438], ["O", 0.1529, 0.8055, 0.9618], ["O", 0.8289, 0.821, 0.7068], ["N", 0.0906, 0.8468, 0.9099], ["Al", 0.7121, 0.5211, 0.7417], ["O", 0.7561, 0.1955, 0.7584], ["O", 0.981, 0.9779, 0.6619], ["Hf", 0.6774, 0.9858, 0.7528]]}, "definitions": "The barrier for holes is the channel's valence edge less the insulator's, and that for electrons is the insulator's conduction edge less the channel's. By our own rule, the glass's valence edge passes over one filled level for every 20 anions, which in oxides usually puts it 0.2 to 0.7 eV under the highest, and with nitrogen can put it further. Its conduction edge passes over up to as many empty levels that are spread over fewer than ten atoms.", "run_times": ["r²SCAN and HSE06 on the channel's crystal (4 atoms): 11 s on 16 vCPUs (Intel Xeon).", "melt, quench and vibrations of the glass with PET-MAD, 6 runs (111 atoms): 2,237 to 5,123 s each on 4 vCPUs (AMD EPYC).", "r²SCAN relaxation of the glass in the DFT code, 6 runs (111 atoms): 168 to 415 s each on 16 vCPUs (AMD EPYC, Intel Xeon).", "levels of the glass in the DFT code, once with HSE06 and twice with dielectric-dependent PBE0, 6 runs (111 atoms): 306 to 1,129 s each on 16 vCPUs (AMD EPYC, Intel Xeon).", "melt and quench of the insulator on the channel with PET-MAD, 10 runs (297 atoms): 852 to 1,817 s each on 16 vCPUs (AMD EPYC, Intel Xeon).", "r²SCAN relaxation of the stack in the DFT code, 10 runs (387 atoms): 419 to 1,019 s each on 16 vCPUs (AMD EPYC, Intel Xeon)."]}